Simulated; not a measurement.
{"title": "Co-reactant's ligand exchange, on amorphous HfO₂ with 6.7 OH per nm²: first TiCl₄ binds at O–H and loses Cl as HCl; and in this step H₂O replaces the grafted group's Cl with OH, releasing HCl", "sort": "co-reactant's ligand exchange", "process": "Steps of this sort occur in a co-reactant's half-cycle of atomic layer deposition. These molecules and this surface are one of many combinations that were calculated for comparison, and need not be a working process.", "equation": "O–TiCl₃* + H₂O → O–TiCl₂(OH)* + HCl", "notation": "A star marks what is bound to the surface. The atoms before a grafted atom count the surface's hydrogens that its ligands have taken, and it may be bonded to more.", "surface": "amorphous HfO₂ with 6.7 OH per nm², carrying the product of O–H* + TiCl₄ → O–TiCl₃* + HCl. Its Ti atom is bonded to one O and one OH of the face's own", "molecules": ["TiCl₄, titanium tetrachloride", "H₂O, water", "HCl, hydrogen chloride"], "series": [{"series": "on several surfaces: first TiCl₄ binds at X–H and loses Cl as HCl; and in this step H₂O replaces the grafted group's Cl with OH, releasing HCl", "what_changes": "the surface", "here": "amorphous HfO₂ with 6.7 OH per nm²"}, {"series": "on amorphous HfO₂ with 6.7 OH per nm²: first MCl₄ binds at O–H and loses Cl as HCl; and in this step H₂O replaces the grafted group's Cl with OH, releasing HCl", "what_changes": "the central atom M", "here": "Ti"}, {"series": "on amorphous HfO₂ with 6.7 OH per nm²: first TiL₄ binds at O–H and loses L as HL; and in this step H₂O replaces the grafted group's L with OH, releasing HL", "what_changes": "the ligand L", "here": "Cl"}], "method": {"slab": "The slab was cut from a glass that the learned potential PET-MAD-S 1.6 quenched from the melt, and that r²SCAN+rVV10 relaxed to zero stress. Its lower part is held, and carries three split water molecules. That potential placed the water, and annealed the slab, and r²SCAN+rVV10 then chose among several forms. This is one patch of 1.2 nm² of one glass, whose sites differ from each other and from other patches'. For this record DFT relaxed all but the 49 held atoms of the slab's 108 (Hf₂₈TiH₁₃O₆₃Cl₃), in a periodic cell of 11.05 by 10.82 Å at 92° (1.19 nm²) that is 27.5 Å high. Any DFT that went into making the slab beforehand, as for its lattice constants, was done in our DFT code, another plane-wave PAW code.", "dft": "Plane-wave PAW DFT in VASP 6.6.1, with a cutoff of 500 eV, the Γ point alone, Gaussian smearing of 0.01 eV and a dipole correction. Each gas is one molecule in a box, at the same cutoff. The PAW datasets are VASP's Cl_h, H_GW, Hf_sv_GW, O_GW_new and Ti_sv_GW, whose projectors are applied in real space on slabs. Structures were converged on r²SCAN+rVV10's own forces, to 0.03 eV/Å unless a doubt says otherwise, by our optimiser, in which a learned potential only chooses the next point, or for some of this step's minima by a preconditioned L-BFGS on DFT's forces alone. Each energy is then a single point from a fresh start, with its total moment held at a whole number. Where a closed shell on a slab had orbitals that polarise easily, or a narrow gap, a start with opposed moments was tried too, and a triplet if that won, if the gap was narrow or, in r²SCAN+rVV10, if one atom had filled and empty levels close together. A molecule with a small gap was tried at other total moments. Other methods began from r²SCAN+rVV10's moments, and on a slab kept an open shell's total. The lowest state is given, and that search can miss a lower one. The values in HSE06-D3(BJ), rev-vdW-DF2 and RPBE are such single points on r²SCAN+rVV10's structures, and not those methods' own minima or saddles. RPBE has no dispersion term, so can put a state that dispersion binds, as it does a large adsorbed molecule, far too high. Short launches in RPBE start each run, seed its spins, and print the charges of r²SCAN+rVV10's orbitals, which they then hold still. Their energies and forces, of which VASP can warn, aren't used.", "search": "Paths were searched with the potential PET-MAD (PET-MAD-S 1.6, learned from r²SCAN without spin), with D3(BJ) added. From 10 choices of reacting atoms it relaxed 221 poses with the bonds half made, tried to climb from 33 of them to saddles, and drove the bonds from 20 other starts, and found 23 paths, repeats included. The choices were of these sorts: at the grafted Ti, with the molecule's hydrogen going straight to the Cl; at the grafted Ti, with the molecule's proton passed on by an OH bonded to two Hf; at the grafted Ti, with the molecule's proton passed on by an OH bonded to one Hf and one Ti. A second learned potential made 180 further searches for saddles and relaxed 200 poses of the adsorbed gas. The path that is given began as the second potential's proposal. 5 of the lowest paths were then tried in DFT. The record gives one that runs downhill from the gas if there is one, and otherwise the lowest, preferring those without side reactions. Each saddle has a negative curvature in DFT, and was followed down on both sides. A lower path, or another reaction altogether, may exist. Any barrier between the gas and the path's start wasn't searched for in DFT. For the adsorbed gas, DFT also began from a like step's form, with this step's elements put in and relaxed on a learned potential.", "zero_point_terms": "They are harmonic, from the vibrations of 11 atoms at and around the reacting bonds, with all the others held. Each is for r²SCAN+rVV10's own states, and needn't suit a method whose value is between others. DFT's are from central differences of 0.03 Å, which soften the turning of an X–H, so that a free H₂'s or HF's reads up to about 200i cm⁻¹. "}, "known_errors": ["This sort of step missed our check against measurements. Against 4 measured apparent activation energies, of silanes with silica's OH and of water with Al–CH₃, with zero-point terms added, r²SCAN+rVV10 was off by 0.27 eV on average (31% of their mean size), and too low in 2. On the same structures the error was 0.26 eV (30%) in HSE06-D3(BJ), 0.28 eV (33%) in rev-vdW-DF2, 0.48 eV (56%) in RPBE. Of 5 differences over 0.3 eV between those cases, r²SCAN+rVV10 had the right sign in 3, and was off by 0.45 eV (55%) on average. One reference was measured in supercritical CO₂, and one is our slope through two measured rates. No barrier of a metal precursor, or on a nitride, was checked. As a rough test of energies, one molecule's ligand exchanges in r²SCAN+rVV10 released this share of a whole cycle's measured heat, which includes the film's condensation: 72% for Al₂O₃. These checks, and any counts of repeated searches, are from calculations in our DFT code, another code. On our DFT code's structures for 81 cases, VASP's barriers and energies differed from that code's by a mean 0.016 eV in r²SCAN+rVV10 (1.4% of their mean size), by 0.009 eV or less in HSE06-D3(BJ) and RPBE (under 1%), and by 0.031 eV in rev-vdW-DF2 (3%). In the 38 quickest of 64 cases that were repeated whole, r²SCAN+rVV10's values differed by a median 0.013 eV (1%). But three of those searches ended with another path or site, and had values up to fourfold, or 1.5 eV, apart.", "In 97 random steps of this kind, searched with one potential, a second search with twice the tries found a path more than 0.1 eV lower, or one with no barrier, in 16, where barriers averaged 0.9 eV. Three slower ones hadn't ended, and neither search can find a mechanism that wasn't among its routes.", "In our DFT code, a finer k-mesh moved barriers and reaction energies by under 0.01 eV on average (under 1%), and by 0.17 eV at most.", "Energies are electronic ones, extrapolated to no smearing, with no zero-point, thermal or entropy terms and no spin–orbit coupling. They hold for this slab and coverage, and the slab's size wasn't varied for this case."], "doubts": ["Some of these results are doubtful; see the notes after them."], "reacting_bonds": {"site_and_mechanism": "at the grafted Ti, with the molecule's hydrogen going straight to the Cl", "bonds_to_form": ["H110–Cl106", "Ti105–O109"], "bonds_to_break": ["O109–H110"], "bonds_free_to_break_or_stay": ["Hf71–Cl106", "Ti105–Cl106"]}, "outcome": "Two saddles were found on the path. The path's largest rise is from the adsorbed complex to the products apart.", "values": [{"quantity": "barrier", "definition": "The energy of saddle 1 less that of the adsorbed complex. It's the path's largest rise from a minimum to a later saddle. The path itself starts 0.25 eV above the latter, and no barrier between those two was calculated.", "eV": {"r²SCAN+rVV10": 0.71, "HSE06-D3(BJ)": 0.71, "rev-vdW-DF2": 0.64, "RPBE": 0.52}, "agreement": "The slab's 3 methods with dispersion span 0.07 eV, or 10% of r²SCAN+rVV10's value.", "zero_point_term_to_add_eV": {"r²SCAN+rVV10": -0.02}}, {"quantity": "saddle's energy from the gas", "definition": "The energy of saddle 1 less that of the reactants apart. It's negative where the saddle lies below the gas's level.", "eV": {"r²SCAN+rVV10": -0.22, "HSE06-D3(BJ)": -0.12, "rev-vdW-DF2": -0.15, "RPBE": 0.21}, "agreement": "The slab's 3 methods with dispersion agree on the sign, and span 0.10 eV, or 45% of r²SCAN+rVV10's value. RPBE, without dispersion, has the opposite sign to r²SCAN+rVV10.", "zero_point_term_to_add_eV": {"r²SCAN+rVV10": 0.08}}, {"quantity": "reverse barrier", "definition": "The energy of saddle 1 less that of the path's end. It's the largest such rise on the way back from the path's end.", "eV": {"r²SCAN+rVV10": 0.36, "HSE06-D3(BJ)": 0.39, "rev-vdW-DF2": 0.36, "RPBE": 0.22}, "agreement": "The slab's 3 methods with dispersion span 0.03 eV, or 8% of r²SCAN+rVV10's value.", "zero_point_term_to_add_eV": {"r²SCAN+rVV10": 0.07}}, {"quantity": "largest rise", "definition": "Each method's own largest rise from one state to a later one, between the reactants and the products, among the states that it calculated. In r²SCAN+rVV10 it's from the adsorbed complex to the products apart.", "eV": {"r²SCAN+rVV10": 0.89, "HSE06-D3(BJ)": 0.9, "rev-vdW-DF2": 0.77, "RPBE": 0.52}, "agreement": "The slab's 3 methods with dispersion span 0.13 eV, or 15% of r²SCAN+rVV10's value.", "zero_point_term_to_add_eV": {"r²SCAN+rVV10": -0.15}}, {"quantity": "adsorption energy", "definition": "The energy of the adsorbed complex less that of the reactants apart. It's negative where the gas binds, before it reacts. Only places near the reacting sites were searched.", "eV": {"r²SCAN+rVV10": -0.93, "HSE06-D3(BJ)": -0.83, "rev-vdW-DF2": -0.79, "RPBE": -0.3}, "agreement": "The slab's 3 methods with dispersion agree on the sign, and span 0.14 eV, or 15% of r²SCAN+rVV10's value. RPBE, without dispersion, has the same sign as r²SCAN+rVV10.", "zero_point_term_to_add_eV": {"r²SCAN+rVV10": 0.1}}, {"quantity": "reaction energy", "definition": "The energy of the products apart less that of the reactants apart. It's negative where the step releases energy. The surface after was relaxed from this path's end, and may not be in its lowest form.", "eV": {"r²SCAN+rVV10": -0.04, "HSE06-D3(BJ)": 0.07, "rev-vdW-DF2": -0.02, "RPBE": 0.03}, "agreement": "The slab's 3 methods with dispersion disagree on the sign, and span 0.11 eV.", "zero_point_term_to_add_eV": {"r²SCAN+rVV10": -0.05}}, {"quantity": "reaction energy before anything leaves", "definition": "The energy of the path's end less that of the reactants apart.", "eV": {"r²SCAN+rVV10": -0.58, "HSE06-D3(BJ)": -0.5, "rev-vdW-DF2": -0.51, "RPBE": -0.01}, "agreement": "The slab's 3 methods with dispersion agree on the sign, and span 0.08 eV, or 14% of r²SCAN+rVV10's value.", "zero_point_term_to_add_eV": {"r²SCAN+rVV10": 0.01}}, {"quantity": "desorption energy of what leaves", "definition": "The energy of the products apart less that of the path's end. It includes the surface's relaxation afterwards, and no barrier to it was searched for.", "eV": {"r²SCAN+rVV10": 0.54, "HSE06-D3(BJ)": 0.58, "rev-vdW-DF2": 0.49, "RPBE": 0.03}, "agreement": "The slab's 3 methods with dispersion agree on the sign, and span 0.09 eV, or 17% of r²SCAN+rVV10's value.", "zero_point_term_to_add_eV": {"r²SCAN+rVV10": -0.06}}], "rate_constants": {"about": "log₁₀ of rates in s⁻¹ over one saddle at one site, by harmonic transition-state theory. Each takes its method's energies, and r²SCAN+rVV10's quantum vibrations of the atoms that the zero-point terms cover, with those under 50 cm⁻¹ raised to that. The spread is that of the methods with dispersion. It isn't the whole error, since tunnelling, other paths, anharmonic motion and the other atoms' entropy are left out. None is given where a barrier is too low for the theory, or from a molecule that the method binds by under 3kT. They haven't been checked against measurements, and aren't rates of growth or etching.", "tables": [{"of": "From the gas over saddle 1. It's for a free site and an ideal gas at 1 Torr, and holds while adsorbed molecules mostly desorb again. None is given where they would mostly fill the site. The products lie above this saddle, so the whole step can be far slower.", "rates": [{"celsius": 100, "log10_per_second": {"r²SCAN+rVV10": null, "HSE06-D3(BJ)": 2.9, "rev-vdW-DF2": 3.3, "RPBE": -1.6}}, {"celsius": 200, "log10_per_second": {"r²SCAN+rVV10": 3.8, "HSE06-D3(BJ)": 2.7, "rev-vdW-DF2": 3.0, "RPBE": -0.8}, "spread_in_decades": 1.1}, {"celsius": 300, "log10_per_second": {"r²SCAN+rVV10": 3.5, "HSE06-D3(BJ)": 2.6, "rev-vdW-DF2": 2.9, "RPBE": -0.3}, "spread_in_decades": 0.9}, {"celsius": 400, "log10_per_second": {"r²SCAN+rVV10": 3.3, "HSE06-D3(BJ)": 2.6, "rev-vdW-DF2": 2.8, "RPBE": 0.1}, "spread_in_decades": 0.7}]}, {"of": "From the adsorbed complex over saddle 1. The molecule can desorb instead, so this doesn't rank gases by how readily they react. The products lie above this saddle, so the whole step can be far slower.", "rates": [{"celsius": 100, "log10_per_second": {"r²SCAN+rVV10": 2.9, "HSE06-D3(BJ)": 2.9, "rev-vdW-DF2": 3.8, "RPBE": 5.6}, "spread_in_decades": 0.9}, {"celsius": 200, "log10_per_second": {"r²SCAN+rVV10": 4.9, "HSE06-D3(BJ)": 4.9, "rev-vdW-DF2": 5.6, "RPBE": 7.0}, "spread_in_decades": 0.7}, {"celsius": 300, "log10_per_second": {"r²SCAN+rVV10": 6.2, "HSE06-D3(BJ)": 6.2, "rev-vdW-DF2": 6.8, "RPBE": 7.9}, "spread_in_decades": 0.6}, {"celsius": 400, "log10_per_second": {"r²SCAN+rVV10": 7.0, "HSE06-D3(BJ)": 7.0, "rev-vdW-DF2": 7.6, "RPBE": 8.5}, "spread_in_decades": 0.6}]}, {"of": "Backwards from the path's end over saddle 1. The molecule can desorb instead, so this doesn't rank gases by how readily they react.", "rates": [{"celsius": 100, "log10_per_second": {"r²SCAN+rVV10": 6.5, "HSE06-D3(BJ)": 6.2, "rev-vdW-DF2": 6.5, "RPBE": null}, "spread_in_decades": 0.3}, {"celsius": 200, "log10_per_second": {"r²SCAN+rVV10": 7.8, "HSE06-D3(BJ)": 7.5, "rev-vdW-DF2": 7.8, "RPBE": null}, "spread_in_decades": 0.3}, {"celsius": 300, "log10_per_second": {"r²SCAN+rVV10": 8.6, "HSE06-D3(BJ)": 8.4, "rev-vdW-DF2": 8.6, "RPBE": null}, "spread_in_decades": 0.2}, {"celsius": 400, "log10_per_second": {"r²SCAN+rVV10": 9.2, "HSE06-D3(BJ)": 9.0, "rev-vdW-DF2": 9.1, "RPBE": null}, "spread_in_decades": 0.2}]}]}, "notes": ["Where two minima follow each other on the path, the saddle between them wasn't located. They can differ in conformation or in bonding.", "A separate search over sites and conformers found no product of this equation alone that lies more than 0.05 eV below this path's.", "HSE06-D3(BJ)'s exact exchange is on VASP's coarser grid (PRECFOCK = Fast). "], "states": {"about": "All of these are r²SCAN+rVV10's, unless a key names another method. An atom's number is its place in the cell, and a bonded neighbour is any atom within about 1.3 times the sum of the covalent radii, which at a saddle can be a mere contact. Energies count from the surface before the step, with any arriving gas far away. An imaginary wavenumber is from DFT's curvature along a direction that the optimiser's model gave, so its size is roughly a lower limit. Stiff vibrations are the harmonic ones above 1300 cm⁻¹, of the atoms around the reacting bonds alone. A slab's gap and edges are those of the whole thin slab at its k-points, surface states and underside included, so they aren't the material's own. Where a molecule has no bound empty level, its LUMO is a state of its box. The dipole is the whole cell's, and is positive where its positive end is on top. Bader's charges are from VASP's smooth valence density, in basins that critic2 found, and in tests lay up to 0.23 e from those of our DFT code (about 6% of Si's, and 10% of H's). ", "in_order": [{"state": "the surface before the step", "is": "a minimum", "lengths_Å": {"Hf71–Cl106": 2.77, "Ti105–Cl106": 2.39}, "stiff_vibrations_per_cm": [3715], "bonded_neighbours_Å": {"Hf71": "O80 2.04, O56 2.05, O70 2.11, O100 2.14, O61 2.18, O67 2.22, Cl106 2.77", "Ti105": "O103 1.71, O100 2.02, Cl108 2.22, Cl107 2.36, Cl106 2.39", "Cl106": "Ti105 2.39, Hf71 2.77"}, "bader_charges_e": {"Hf71": 2.66, "Ti105": 2.14, "Cl106": -0.65}, "gap_eV": {"r²SCAN+rVV10": 2.73, "HSE06-D3(BJ)": 3.99}, "band_edges_from_the_vacuum_eV": {"r²SCAN+rVV10": {"highest_filled": -6.92, "lowest_empty": -4.19}, "HSE06-D3(BJ)": {"highest_filled": -7.65, "lowest_empty": -3.66}}, "dipole_e_Å": -0.36}, {"state": "the arriving gas", "is": "a molecule of H₂O", "lengths_Å": {"O109–H110": 0.96}, "stiff_vibrations_per_cm": [1629, 3778, 3882], "bonded_neighbours_Å": {"O109": "H110 0.96, H111 0.96", "H110": "O109 0.96"}, "bader_charges_e": {"O109": -1.25, "H110": 0.62}, "homo_lumo_gap_eV": {"r²SCAN+rVV10": 7.19, "HSE06-D3(BJ)": 7.95}}, {"state": "the adsorbed complex", "is": "a minimum off the path, the lowest that was found with the gas whole, which may lie at another site", "energy_eV": -0.93, "lengths_Å": {"O109–H110": 0.96, "O109–Hf73": 2.38, "H111–Hf73": 2.9}, "stiff_vibrations_per_cm": [1607, 3680, 3706, 3809], "bonded_neighbours_Å": {"Hf73": "O59 2.00, O63 2.06, O76 2.07, O77 2.13, O66 2.20, O67 2.31, O109 2.38", "O109": "H110 0.96, H111 0.97, Hf73 2.38", "H110": "O109 0.96", "H111": "O109 0.97"}, "bader_charges_e": {"Hf73": 2.65, "O109": -1.32, "H110": 0.67, "H111": 0.68, "sum over the atoms from the gas": 0.04}, "gap_eV": {"r²SCAN+rVV10": 2.65, "HSE06-D3(BJ)": 3.91}, "dipole_e_Å": -0.26, "other_bonds_since_the_reactants": "Hf73–O109 formed"}, {"state": "the path's start", "is": "a minimum", "energy_eV": -0.69, "lengths_Å": {"H110–Cl106": 2.64, "Ti105–O109": 2.41, "O109–H110": 0.97, "Hf71–Cl106": 2.75, "Ti105–Cl106": 2.42}, "stiff_vibrations_per_cm": [1631, 3692, 3733, 3778], "bonded_neighbours_Å": {"Hf71": "O56 2.04, O80 2.06, O70 2.11, O100 2.14, O61 2.20, O67 2.22, Cl106 2.75", "Ti105": "O103 1.71, O100 2.06, O109 2.41, Cl108 2.27, Cl107 2.34, Cl106 2.42", "Cl106": "Ti105 2.42, Hf71 2.75", "O109": "H111 0.97, H110 0.97, Ti105 2.41", "H110": "O109 0.97"}, "bader_charges_e": {"Hf71": 2.66, "Ti105": 2.17, "Cl106": -0.67, "O109": -1.3, "H110": 0.66, "sum over the atoms from the gas": 0.02}, "gap_eV": {"r²SCAN+rVV10": 2.63, "HSE06-D3(BJ)": 3.89}, "dipole_e_Å": -0.16}, {"state": "saddle 1", "is": "a saddle", "energy_eV": -0.22, "lengths_Å": {"H110–Cl106": 1.94, "Ti105–O109": 2.14, "O109–H110": 1.01, "Hf71–Cl106": 2.94, "Ti105–Cl106": 3.35}, "angles_deg": {"O109–H110–Cl106": 153, "Hf71–Cl106–H110": 90, "Ti105–Cl106–H110": 48, "H110–O109–Ti105": 100, "Cl106–Ti105–O109": 59}, "stiff_vibrations_per_cm": [1592, 2916, 3738, 3745], "bonded_neighbours_Å": {"Hf71": "O80 2.05, O56 2.06, O70 2.07, O61 2.12, O100 2.16, O67 2.23, Cl106 2.94", "Ti105": "O103 1.70, O100 2.01, O109 2.14, Cl108 2.27, Cl107 2.28", "Cl106": "Hf71 2.94", "O109": "H111 0.97, H110 1.01, Ti105 2.14", "H110": "O109 1.01"}, "bader_charges_e": {"Hf71": 2.66, "Ti105": 2.18, "Cl106": -0.76, "O109": -1.31, "H110": 0.65}, "gap_eV": {"r²SCAN+rVV10": 2.45, "HSE06-D3(BJ)": 3.69}, "dipole_e_Å": -0.08}, {"state": "intermediate 1", "is": "a minimum", "energy_eV": -0.43, "lengths_Å": {"H110–Cl106": 1.86, "Ti105–O109": 2.1, "O109–H110": 1.03, "Hf71–Cl106": 4.28, "Ti105–Cl106": 4.29}}, {"state": "intermediate 2", "is": "a minimum", "energy_eV": -0.58, "lengths_Å": {"H110–Cl106": 1.9, "Ti105–O109": 2.23, "O109–H110": 1.03, "Hf71–Cl106": 4.13, "Ti105–Cl106": 4.95}, "other_bonds_since_the_reactants": "Hf62–Cl106 and Hf71–O109 formed"}, {"state": "saddle 2", "is": "a saddle", "energy_eV": -0.5, "lengths_Å": {"H110–Cl106": 1.49, "Ti105–O109": 2.11, "O109–H110": 1.31, "Hf71–Cl106": 4.08, "Ti105–Cl106": 4.63}, "angles_deg": {"O109–H110–Cl106": 167, "Hf71–Cl106–H110": 36, "Ti105–Cl106–H110": 12, "H110–O109–Ti105": 136, "Cl106–Ti105–O109": 22}, "imaginary_wavenumber_per_cm": 271, "stiff_vibrations_per_cm": [1335, 3700, 3745], "bonded_neighbours_Å": {"Hf71": "O56 2.04, O80 2.06, O70 2.11, O61 2.13, O100 2.17, O67 2.20, O109 2.35", "Ti105": "O103 1.70, O100 1.99, O109 2.11, Cl108 2.23, Cl107 2.32", "Cl106": "H110 1.49", "O109": "H111 0.97, Ti105 2.11, Hf71 2.35", "H110": "Cl106 1.49"}, "bader_charges_e": {"Hf71": 2.67, "Ti105": 2.17, "Cl106": -0.61, "O109": -1.26, "H110": 0.51}, "gap_eV": {"r²SCAN+rVV10": 2.52, "HSE06-D3(BJ)": 3.8}, "dipole_e_Å": -0.25}, {"state": "the path's end", "is": "a minimum", "energy_eV": -0.58, "lengths_Å": {"H110–Cl106": 1.33, "Ti105–O109": 2.05, "O109–H110": 1.7, "Hf71–Cl106": 4.37, "Ti105–Cl106": 4.4}, "stiff_vibrations_per_cm": [2243, 3736, 3766], "bonded_neighbours_Å": {"Hf71": "O56 2.06, O80 2.06, O70 2.12, O100 2.18, O61 2.19, O67 2.20, O109 2.23", "Ti105": "O103 1.71, O100 2.01, O109 2.05, Cl108 2.24, Cl107 2.33", "Cl106": "H110 1.33", "O109": "H111 0.97, Ti105 2.05, Hf71 2.23", "H110": "Cl106 1.33"}, "bader_charges_e": {"Hf71": 2.68, "Ti105": 2.18, "Cl106": -0.47, "O109": -1.29, "H110": 0.42}, "gap_eV": {"r²SCAN+rVV10": 2.71, "HSE06-D3(BJ)": 4.01}, "dipole_e_Å": -0.34, "other_bonds_since_the_reactants": "Hf71–O109 formed"}, {"state": "the surface after the step", "is": "a minimum", "lengths_Å": {"Ti105–O109": 1.98}, "stiff_vibrations_per_cm": [3720, 3846], "bonded_neighbours_Å": {"Hf71": "O80 2.07, O56 2.08, O70 2.12, O109 2.15, O67 2.20, O100 2.22, O61 2.22", "Ti105": "O103 1.71, O109 1.98, O100 2.04, Cl108 2.25, Cl107 2.33", "O109": "H111 0.96, Ti105 1.98, Hf71 2.15"}, "bader_charges_e": {"Hf71": 2.7, "Ti105": 2.19, "O109": -1.34}, "gap_eV": {"r²SCAN+rVV10": 2.77, "HSE06-D3(BJ)": 4.05}, "band_edges_from_the_vacuum_eV": {"r²SCAN+rVV10": {"highest_filled": -6.75, "lowest_empty": -3.99}, "HSE06-D3(BJ)": {"highest_filled": -7.47, "lowest_empty": -3.42}}, "dipole_e_Å": -0.26, "other_bonds_since_the_reactants": "Hf71–O109 formed"}, {"state": "the leaving gas", "is": "a molecule of HCl", "lengths_Å": {"H110–Cl106": 1.28}, "stiff_vibrations_per_cm": [2972], "bonded_neighbours_Å": {"Cl106": "H110 1.28", "H110": "Cl106 1.28"}, "bader_charges_e": {"Cl106": -0.29, "H110": 0.29}, "homo_lumo_gap_eV": {"r²SCAN+rVV10": 7.8, "HSE06-D3(BJ)": 8.31}}]}, "structures": {"about": "Positions in Å of the reacting groups and the atoms that hold them, with the vacuum along +z. The slab is periodic in its plane, so two bonded atoms may be printed a cell apart. The minima and saddles are r²SCAN+rVV10's.", "the path's start": "O56 6.78 6.86 13.49; O61 8.27 4.71 14.79; O67 7.92 8.75 14.87; O70 5.83 5.33 15.77; Hf71 7.44 6.65 15.41; O80 9.48 6.85 15.54; O100 6.25 7.71 16.84; O103 5.05 5.60 18.41; Ti105 6.04 6.95 18.74; Cl106 8.09 5.91 17.98; Cl107 4.41 8.60 19.01; Cl108 6.55 6.68 20.93; O109 7.55 8.81 19.01; H110 8.39 8.40 18.78; H111 7.57 8.90 19.97", "saddle 1": "O56 6.81 6.86 13.48; O61 8.30 4.76 14.68; O67 7.91 8.73 14.91; O70 5.78 5.53 15.73; Hf71 7.52 6.60 15.40; O80 9.54 6.86 15.61; O100 6.86 7.62 17.19; O103 5.11 5.80 18.41; Ti105 6.10 7.07 18.96; Cl106 8.22 4.84 17.65; Cl107 4.75 8.90 18.94; Cl108 6.04 6.74 21.21; O109 8.20 7.17 19.34; H110 8.51 6.39 18.78; H111 8.37 6.93 20.27", "saddle 2": "O56 6.75 6.88 13.46; O61 8.24 4.79 14.68; O67 7.94 8.74 14.86; O70 5.84 5.37 15.77; Hf71 7.46 6.66 15.36; O80 9.50 6.85 15.62; O100 6.37 7.77 16.88; O103 5.17 5.43 18.44; Ti105 6.21 6.77 18.59; Cl106 9.31 3.58 17.30; Cl107 4.72 8.45 19.15; Cl108 7.44 6.77 20.45; O109 7.86 5.93 17.56; H110 8.41 4.75 17.47; H111 8.66 6.40 17.85", "the path's end": "O56 6.76 6.86 13.47; O61 8.27 4.74 14.77; O67 7.94 8.75 14.87; O70 5.83 5.34 15.77; Hf71 7.45 6.67 15.40; O80 9.50 6.85 15.60; O100 6.17 7.81 16.74; O103 5.13 5.51 18.42; Ti105 6.12 6.89 18.53; Cl106 8.41 3.19 17.87; Cl107 4.58 8.54 19.08; Cl108 7.35 6.99 20.40; O109 7.75 6.12 17.55; H110 8.03 4.44 17.66; H111 8.60 6.39 17.92"}, "notes_on_the_results": {"doubts": ["In the adsorbed complex, from which the barrier counts, the gas is bonded to Hf73 and not to the reacting site. It binds there by 0.93 eV in r²SCAN+rVV10, so much of that value may be its release, and not the reaction's own barrier."]}, "run_times": ["search for the lowest product with the learned potential PET-MAD and D3(BJ), 2 runs (110 to 111 atoms): 484 to 651 s each on 16 vCPUs (AMD EPYC).", "first guesses at the step's saddles with the learned potential PET-MAD and D3(BJ), 2 runs (110 to 111 atoms): 268 to 322 s each on 16 vCPUs (Intel Xeon).", "relaxations with a learned potential, and not DFT, 3 runs (108 to 111 atoms): 24 to 42 s each on one shared H100.", "checks of the proposed structures with the learned potential PET-MAD and D3(BJ), 3 runs (110 to 111 atoms): 34 to 461 s each on 8 vCPUs (AMD EPYC, Intel Xeon).", "r²SCAN+rVV10 relaxation in VASP, with the learned potential PET-MAD choosing the steps, 12 runs (105 to 111 atoms): 352 to 949 s each on 32 vCPUs (AMD EPYC, Intel Xeon).", "r²SCAN+rVV10 single point in VASP, after a rough start in RPBE, 19 runs (105 to 111 atoms): 240 to 840 s each on 32 vCPUs (AMD EPYC, Intel Xeon).", "r²SCAN+rVV10 relaxation of a molecule in VASP, with the learned potential PET-MAD choosing the steps, 3 runs (2 to 5 atoms): 88 to 191 s each on 8 vCPUs (AMD EPYC, Intel Xeon).", "r²SCAN+rVV10 single point of a molecule in VASP, after a rough start in RPBE, 3 runs (2 to 5 atoms): 86 to 210 s each on 8 vCPUs (AMD EPYC, Intel Xeon).", "relaxations with the learned potential PET-MAD and D3(BJ), 2 runs (108 to 109 atoms): 127 to 276 s each on 16 vCPUs (AMD EPYC, Intel Xeon).", "search for the step's paths with the learned potential PET-MAD and D3(BJ) (111 atoms): 9,432 s on 16 vCPUs (AMD EPYC).", "searches for saddles and their ends with a learned potential, and not DFT, 3 runs (111 atoms): 49 to 557 s each on one shared H100.", "turning groups about their bonds, with no energies: 2 s on 4 vCPUs (Intel Xeon).", "r²SCAN+rVV10 search for saddles and their ends in VASP, with the learned potential PET-MAD choosing the steps (111 atoms): 20,393 s on 32 vCPUs (AMD EPYC).", "r²SCAN+rVV10 relaxation in VASP, by a preconditioned L-BFGS (111 atoms): 1,300 s on 32 vCPUs (Intel Xeon).", "rev-vdW-DF2 single point of a molecule in VASP, after a rough start in RPBE, 2 runs (2 to 3 atoms): 31 to 62 s each on 8 vCPUs (AMD EPYC, Intel Xeon).", "RPBE single point of a molecule in VASP, after a rough start in RPBE, 2 runs (2 to 3 atoms): 13 to 17 s each on 8 vCPUs (AMD EPYC, Intel Xeon).", "HSE06-D3(BJ) single point of a molecule in VASP, after a rough start in RPBE, 2 runs (2 to 3 atoms): 18 to 25 s each on 8 vCPUs (AMD EPYC, Intel Xeon).", "rev-vdW-DF2 single point in VASP, after a rough start in RPBE, 7 runs (108 to 111 atoms): 298 to 932 s each on 16 vCPUs (AMD EPYC, Intel Xeon).", "RPBE single point in VASP, after a rough start in RPBE, 7 runs (108 to 111 atoms): 245 to 476 s each on 16 vCPUs (AMD EPYC, Intel Xeon).", "HSE06-D3(BJ) single point in VASP, after a rough start in RPBE, 7 runs (108 to 111 atoms): 670 to 1,255 s each on 32 vCPUs (AMD EPYC, Intel Xeon).", "r²SCAN+rVV10 force constants by finite differences in VASP, 7 runs (108 to 111 atoms): 4,722 to 7,636 s each on 32 vCPUs (AMD EPYC, Intel Xeon).", "r²SCAN+rVV10 force constants by finite differences in VASP, 2 runs (2 to 3 atoms): 202 to 363 s each on 8 vCPUs (AMD EPYC, Intel Xeon)."]}